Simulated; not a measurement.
{"formula": "RbTlF4", "space_group": "Pbcm", "property": "infrared spectrum", "method": {"name": "r²SCAN, from the harmonic vibrations at Γ and the Born charges", "program": "dft", "known_error": "In our tests of r²SCAN on 200 measured infrared and Raman lines of 41 crystals, half of the frequencies were within 1.6% and nine in ten within 7%, soft ones worst, but no intensity was compared with a measurement."}, "notes": ["By symmetry, the optical modes are 8Ag + 9B1g + 7B2g + 6B3g, seen in Raman spectra alone; 9B1u + 11B2u + 10B3u, seen in infrared spectra alone; and 9Au, seen in neither.", "Only a few kinds of bond are examined in naming a mode's motion, so it may also stretch others.", "The lines are at their harmonic, transverse frequencies, and a negative one is imaginary. Stability away from Γ wasn't calculated. Intensities are areas, averaged over directions and for a mole of the formula as it's written. A relative one has the largest as 100, and is null where symmetry forbids the line. Brackets give the direction of the field that is absorbed. Only the main shares of the kinetic energy are given.", "The values leave out spin–orbit coupling.", "The remaining notes are on the crystal's structure and ground state.", "The crystal's relaxation began in space group Pca2_1 with 24 atoms in the primitive cell, and ended within 0.03 Å of the higher symmetry of space group Pbcm.", "The gap of a halide in r²SCAN is typically 25 to 35% too narrow, by our tests."], "caution": "Some of these results are doubtful; see the notes after them.", "values": {"infrared_active_lines": 30, "strongest_line_cm-1": 394, "its_intensity_km_per_mol": 218, "total_intensity_km_per_mol": 1095, "highest_polar_longitudinal_frequency_cm-1": 533, "lines": [{"frequency_cm-1": -21, "symmetry": "B1g", "relative_intensity": null, "raman_active": true, "kinetic_energy": "F 91%"}, {"frequency_cm-1": 37, "symmetry": "B2u (∥ b)", "relative_intensity": 4, "raman_active": false, "kinetic_energy": "Tl 43%, Rb 29%, F 28%"}, {"frequency_cm-1": 39, "symmetry": "Au", "relative_intensity": null, "raman_active": false, "kinetic_energy": "Tl 68%, F 32%"}, {"frequency_cm-1": 41, "symmetry": "B1u (∥ c)", "relative_intensity": 1, "raman_active": false, "kinetic_energy": "Tl 84%, F 16%"}, {"frequency_cm-1": 52, "symmetry": "B1u (∥ c)", "relative_intensity": 3, "raman_active": false, "kinetic_energy": "Tl 61%, F 31%"}, {"frequency_cm-1": 53, "symmetry": "B2g", "relative_intensity": null, "raman_active": true, "kinetic_energy": "Rb 93%"}, {"frequency_cm-1": 53, "symmetry": "Au", "relative_intensity": null, "raman_active": false, "kinetic_energy": "Tl 79%, F 20%"}, {"frequency_cm-1": 57, "symmetry": "Ag", "relative_intensity": null, "raman_active": true, "kinetic_energy": "Rb 95%"}, {"frequency_cm-1": 62, "symmetry": "B2u (∥ b)", "relative_intensity": 0, "raman_active": false, "kinetic_energy": "Rb 44%, F 28%, Tl 28%"}, {"frequency_cm-1": 65, "symmetry": "B3u (∥ a)", "relative_intensity": 5, "raman_active": false, "kinetic_energy": "F 44%, Rb 41%"}, {"frequency_cm-1": 69, "symmetry": "Au", "relative_intensity": null, "raman_active": false, "kinetic_energy": "Rb 80%, Tl 17%"}, {"frequency_cm-1": 70, "symmetry": "B1u (∥ c)", "relative_intensity": 0, "raman_active": false, "kinetic_energy": "Rb 64%, Tl 27%"}, {"frequency_cm-1": 77, "symmetry": "B3g", "relative_intensity": null, "raman_active": true, "kinetic_energy": "Rb 78%, F 22%"}, {"frequency_cm-1": 77, "symmetry": "B2u (∥ b)", "relative_intensity": 0, "raman_active": false, "kinetic_energy": "Rb 58%, F 28%"}, {"frequency_cm-1": 78, "symmetry": "B1g", "relative_intensity": null, "raman_active": true, "kinetic_energy": "Rb 87%"}, {"frequency_cm-1": 80, "symmetry": "B3u (∥ a)", "relative_intensity": 1, "raman_active": false, "kinetic_energy": "Rb 50%, Tl 29%, F 20%"}, {"frequency_cm-1": 81, "symmetry": "Ag", "relative_intensity": null, "raman_active": true, "kinetic_energy": "Rb 95%"}, {"frequency_cm-1": 93, "symmetry": "Ag", "relative_intensity": null, "raman_active": true, "kinetic_energy": "F 99%"}, {"frequency_cm-1": 96, "symmetry": "B2u (∥ b)", "relative_intensity": 5, "raman_active": false, "kinetic_energy": "F 50%, Rb 27%, Tl 22%"}, {"frequency_cm-1": 97, "symmetry": "B1g", "relative_intensity": null, "raman_active": true, "kinetic_energy": "Rb 92%"}, {"frequency_cm-1": 98, "symmetry": "B2u (∥ b)", "relative_intensity": 0, "raman_active": false, "kinetic_energy": "Tl 49%, F 47%"}, {"frequency_cm-1": 99, "symmetry": "B2g", "relative_intensity": null, "raman_active": true, "kinetic_energy": "F 97%"}, {"frequency_cm-1": 103, "symmetry": "B3u (∥ a)", "relative_intensity": 10, "raman_active": false, "kinetic_energy": "Rb 41%, Tl 35%, F 24%"}, {"frequency_cm-1": 105, "symmetry": "B1u (∥ c)", "relative_intensity": 5, "raman_active": false, "kinetic_energy": "F 88%"}, {"frequency_cm-1": 106, "symmetry": "Au", "relative_intensity": null, "raman_active": false, "kinetic_energy": "Tl 52%, F 36%"}, {"frequency_cm-1": 112, "symmetry": "B3u (∥ a)", "relative_intensity": 3, "raman_active": false, "kinetic_energy": "F 51%, Tl 34%, Rb 15%"}, {"frequency_cm-1": 117, "symmetry": "Au", "relative_intensity": null, "raman_active": false, "kinetic_energy": "F 62%, Tl 32%"}, {"frequency_cm-1": 120, "symmetry": "B2g", "relative_intensity": null, "raman_active": true, "kinetic_energy": "F 100%"}, {"frequency_cm-1": 120, "symmetry": "B1g", "relative_intensity": null, "raman_active": true, "kinetic_energy": "F 97%"}, {"frequency_cm-1": 124, "symmetry": "B3g", "relative_intensity": null, "raman_active": true, "kinetic_energy": "F 78%, Rb 22%"}, {"frequency_cm-1": 125, "symmetry": "B3u (∥ a)", "relative_intensity": 0, "raman_active": false, "kinetic_energy": "Tl 46%, F 29%, Rb 25%"}, {"frequency_cm-1": 126, "symmetry": "B1u (∥ c)", "relative_intensity": 11, "raman_active": false, "kinetic_energy": "F 74%, Tl 24%"}, {"frequency_cm-1": 128, "symmetry": "B1u (∥ c)", "relative_intensity": 58, "raman_active": false, "kinetic_energy": "F 85%"}, {"frequency_cm-1": 132, "symmetry": "B2u (∥ b)", "relative_intensity": 16, "raman_active": false, "kinetic_energy": "F 79%, Tl 20%"}, {"frequency_cm-1": 136, "symmetry": "B2u (∥ b)", "relative_intensity": 54, "raman_active": false, "kinetic_energy": "F 73%"}, {"frequency_cm-1": 141, "symmetry": "Ag", "relative_intensity": null, "raman_active": true, "kinetic_energy": "F 97%"}, {"frequency_cm-1": 143, "symmetry": "B2g", "relative_intensity": null, "raman_active": true, "kinetic_energy": "F 96%"}, {"frequency_cm-1": 146, "symmetry": "B3g", "relative_intensity": null, "raman_active": true, "kinetic_energy": "F 100%"}, {"frequency_cm-1": 146, "symmetry": "B1g", "relative_intensity": null, "raman_active": true, "kinetic_energy": "F 92%"}, {"frequency_cm-1": 151, "symmetry": "Ag", "relative_intensity": null, "raman_active": true, "kinetic_energy": "F 95%"}, {"frequency_cm-1": 171, "symmetry": "B3u (∥ a)", "relative_intensity": 0, "raman_active": false, "kinetic_energy": "F 83%"}, {"frequency_cm-1": 176, "symmetry": "B1g", "relative_intensity": null, "raman_active": true, "kinetic_energy": "F 100%"}, {"frequency_cm-1": 177, "symmetry": "Au", "relative_intensity": null, "raman_active": false, "kinetic_energy": "F 94%"}, {"frequency_cm-1": 199, "symmetry": "B3u (∥ a)", "relative_intensity": 2, "raman_active": false, "kinetic_energy": "F 97%"}, {"frequency_cm-1": 201, "symmetry": "B2u (∥ b)", "relative_intensity": 0, "raman_active": false, "kinetic_energy": "F 97%"}, {"frequency_cm-1": 220, "symmetry": "Ag", "relative_intensity": null, "raman_active": true, "kinetic_energy": "F 100%"}, {"frequency_cm-1": 221, "symmetry": "B3g", "relative_intensity": null, "raman_active": true, "kinetic_energy": "F 100%"}, {"frequency_cm-1": 227, "symmetry": "B1g", "relative_intensity": null, "raman_active": true, "kinetic_energy": "F 100%"}, {"frequency_cm-1": 227, "symmetry": "Ag", "relative_intensity": null, "raman_active": true, "kinetic_energy": "F 99%"}, {"frequency_cm-1": 237, "symmetry": "Au", "relative_intensity": null, "raman_active": false, "kinetic_energy": "F 73%, Tl 27%"}, {"frequency_cm-1": 244, "symmetry": "B3u (∥ a)", "relative_intensity": 2, "raman_active": false, "kinetic_energy": "F 75%, Tl 25%"}, {"frequency_cm-1": 244, "symmetry": "B2u (∥ b)", "relative_intensity": 3, "raman_active": false, "kinetic_energy": "F 67%, Tl 33%"}, {"frequency_cm-1": 249, "symmetry": "B3u (∥ a)", "relative_intensity": 35, "raman_active": false, "kinetic_energy": "F 70%, Tl 30%"}, {"frequency_cm-1": 312, "symmetry": "B2g", "relative_intensity": null, "raman_active": true, "kinetic_energy": "F 100%", "motion": "stretches Tl–F"}, {"frequency_cm-1": 346, "symmetry": "B1g", "relative_intensity": null, "raman_active": true, "kinetic_energy": "F 99%", "motion": "stretches Tl–F"}, {"frequency_cm-1": 347, "symmetry": "B2g", "relative_intensity": null, "raman_active": true, "kinetic_energy": "F 100%", "motion": "stretches Tl–F"}, {"frequency_cm-1": 359, "symmetry": "B3g", "relative_intensity": null, "raman_active": true, "kinetic_energy": "F 99%", "motion": "stretches Tl–F"}, {"frequency_cm-1": 364, "symmetry": "B1u (∥ c)", "relative_intensity": 1, "raman_active": false, "kinetic_energy": "F 95%", "motion": "stretches Tl–F"}, {"frequency_cm-1": 366, "symmetry": "B2u (∥ b)", "relative_intensity": 87, "raman_active": false, "kinetic_energy": "F 95%", "motion": "stretches Tl–F"}, {"frequency_cm-1": 393, "symmetry": "Au", "relative_intensity": null, "raman_active": false, "kinetic_energy": "F 95%", "motion": "stretches Tl–F"}, {"frequency_cm-1": 394, "symmetry": "B1u (∥ c)", "relative_intensity": 100, "raman_active": false, "kinetic_energy": "F 95%", "motion": "stretches Tl–F"}, {"frequency_cm-1": 461, "symmetry": "Ag", "relative_intensity": null, "raman_active": true, "kinetic_energy": "F 100%", "motion": "stretches Tl–F"}, {"frequency_cm-1": 477, "symmetry": "B1g", "relative_intensity": null, "raman_active": true, "kinetic_energy": "F 100%", "motion": "stretches Tl–F"}, {"frequency_cm-1": 485, "symmetry": "B1u (∥ c)", "relative_intensity": 6, "raman_active": false, "kinetic_energy": "F 86%", "motion": "stretches Tl–F"}, {"frequency_cm-1": 488, "symmetry": "B3g", "relative_intensity": null, "raman_active": true, "kinetic_energy": "F 100%", "motion": "stretches Tl–F"}, {"frequency_cm-1": 489, "symmetry": "Au", "relative_intensity": null, "raman_active": false, "kinetic_energy": "F 86%", "motion": "stretches Tl–F"}, {"frequency_cm-1": 495, "symmetry": "B2u (∥ b)", "relative_intensity": 8, "raman_active": false, "kinetic_energy": "F 86%", "motion": "stretches Tl–F"}, {"frequency_cm-1": 497, "symmetry": "B3u (∥ a)", "relative_intensity": 77, "raman_active": false, "kinetic_energy": "F 86%", "motion": "stretches Tl–F"}, {"frequency_cm-1": 497, "symmetry": "B2g", "relative_intensity": null, "raman_active": true, "kinetic_energy": "F 100%", "motion": "stretches Tl–F"}]}, "structure": {"cell": {"a": 6.226, "b": 8.295, "c": 8.429}, "sites": [["Rb", "4d", 0.4841, 0.1892, 0.25], ["Tl", "4a", 0, 0, 0], ["F", "4c", 0.1417, 0.25, 0], ["F", "4d", 0.1132, 0.5258, 0.25], ["F", "8e", 0.3017, 0.5772, 0.5671]], "relaxed_in": "r²SCAN", "starting_structure": "a calculated one from the Materials Project"}, "ground_state": {"method": "r²SCAN", "program": "dft", "energy_above_hull_meV_per_atom": 0, "magnetic_order": "none"}, "notes_on_the_results": {"notes": ["The second strongest line, at 366 cm⁻¹, is 87% as strong as the strongest, so a small error could make them change places.", "The Born charges, as means over directions and each element's atoms, are 1.27 for Rb, 3.17 for Tl and −1.11 for F. A line's dipole needn't follow from the mean Born charges, since their principal values run from −2.08 to −0.69 for F.", "The lowest vibration at Γ, at 21i cm⁻¹, is too near zero to tell whether the crystal would distort.", "The remaining notes are on the crystal's structure and ground state.", "Learned potentials relaxed some other structures of this formula and put them higher, and DFT didn't calculate them, so one may still be lower."]}, "run_times": {"this_property": ["r²SCAN DFPT Γ-point phonons, permittivity and Born charges with their ground state (24 atoms, 24 k-points, further k-points of its own for the field's response): 93 s on 16 vCPUs (AMD EPYC)."]}}